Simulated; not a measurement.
{"formula": "Ca2YPt4Ga3", "space_group": "P-4m2", "property": "electric field gradients and quadrupole couplings", "method": {"name": "r²SCAN", "program": "dft", "known_error": "These runs use's own PAW data, which differ from the ground state's."}, "notes": ["The gradients are for atoms at rest. Vzz is the tensor's principal value of largest size. A coupling is the size of eQVzz/h, for the isotope's tabulated quadrupole moment Q (Stone, IAEA, INDC(NDS)-0833, 2021). A site's number counts its element's sites in the structure's order.", "Spin–orbit coupling is left out, which can move the gradients at and beside Pt. In our tests it moved some heavy elements' by next to nothing, and Bi's in Bi₂Se₃ by over half."], "caution": "Some of these results are doubtful; see the notes after them.", "values": {"sites": {"Ca": {"Vzz_1e21_V_per_m2": 1.17, "asymmetry": 0.01, "isotope": "43Ca", "quadrupole_coupling_size_MHz": 1.15, "highest_NQR_line_MHz": 0.247}, "Y": {"Vzz_1e21_V_per_m2": 4.88, "asymmetry": 0.0}, "Pt1": {"Vzz_1e21_V_per_m2": 12.0, "asymmetry": 0.0, "Vzz_axis": "along c"}, "Pt2": {"Vzz_1e21_V_per_m2": 7.51, "asymmetry": 0.0, "Vzz_axis": "along c"}, "Pt3": {"Vzz_1e21_V_per_m2": 33.2, "asymmetry": 0.62, "Vzz_axis": "at right angles to c"}, "Ga1": {"Vzz_1e21_V_per_m2": 0.87, "asymmetry": 0.0, "isotope": "69Ga", "quadrupole_coupling_size_MHz": 3.61, "highest_NQR_line_MHz": 1.8}, "Ga2": {"Vzz_1e21_V_per_m2": -5.89, "asymmetry": 0.07, "isotope": "69Ga", "quadrupole_coupling_size_MHz": 24.3, "highest_NQR_line_MHz": 12.2}}}, "structure": {"cell": {"a": 4.212, "c": 11.329}, "sites": [["Ca", "2g", 0, 0.5, 0.2722], ["Y", "1a", 0, 0, 0], ["Pt", "1c", 0.5, 0.5, 0.5], ["Pt", "1d", 0, 0, 0.5], ["Pt", "2g", 0, 0.5, 0.8427], ["Ga", "1b", 0.5, 0.5, 0], ["Ga", "2g", 0, 0.5, 0.6244]], "relaxed_in": "r²SCAN", "starting_structure": "a calculated one from the Alexandria database"}, "ground_state": {"method": "r²SCAN", "program": "dft", "energy_above_hull_meV_per_atom": 91, "magnetic_order": "none"}, "notes_on_the_results": {"notes": ["By Löwdin's projections in the DFT code, Pt1's d orbitals hold 9.02 electrons, and dxy + dx²−y² − (dxz + dyz)/2 − dz² is −0.12, with z along the axis of Vzz; Pt2's d orbitals hold 9.01 electrons, and dxy + dx²−y² − (dxz + dyz)/2 − dz² is −0.09, with z along the axis of Vzz; Pt3's d orbitals hold 9.04 electrons, and dxy + dx²−y² − (dxz + dyz)/2 − dz² is −0.05, with z along the axis of Vzz. These counts move charge from anions to cations, so they compare only between sites with like neighbours, and to about 0.03 electron. A positive imbalance makes Vzz more positive, but uneven p orbitals, which aren't counted, often outweigh it.", "The gradient at Pt1, Pt2 and Pt3 is what is left of large parts that cancel.", "At Ca, Y, Ga1 and Ga2, a coarser mesh of k-points may change the gradient by up to a quarter, or by 0.04 × 10²¹ V/m² where it is small.", "We haven't compared a gradient at Pt1, Pt2 and Pt3 with measurement, so the known error doesn't cover it."]}, "run_times": {"this_property": ["r²SCAN single point with electric field gradients (10 atoms, 1,960 k-points): 95 s on 4 vCPUs (Intel Xeon).", "r²SCAN single point with electric field gradients on a coarser k-mesh as a check (10 atoms, 968 k-points): 2.8 min on 4 vCPUs (Intel Xeon).", "r²SCAN single point (10 atoms, 432 k-points): 78 s on 4 vCPUs (Intel Xeon).", "Together these used 23 vCPU-minutes."]}}